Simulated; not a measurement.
{"formula": "BaSn2Bi", "space_group": "Cm", "property": "Bader charges", "method": {"name": "r²SCAN+rVV10, with Bader's analysis of the density", "program": "our DFT code", "known_error": "In our tests on over 100 crystals, our DFT code's and VASP's mean charges of an element differed by 0.01 e in the median, and by about 0.3 e at most, in perchlorates, where our DFT code's match a calculation with all the electrons."}, "notes": ["Sites are numbered by element in the order of the structure's list, and are given only where an element's atoms differ by 0.05 e or more.", "A Bader charge is not an oxidation state: in a salt it's usually smaller, and in an alloy it also counts how the atoms share the space.", "Our own script averages the atoms' charges, and gives any maximum of the density on a bond between two like atoms of a non-metal or metalloid to those atoms.", "Electrons between the atoms, as in an electride, count as an atom's unless the density has a maximum there.", "The values leave out spin–orbit coupling."], "values": {"mean_charges_e": {"Ba": 1.2, "Sn": -0.38, "Bi": -0.45}, "charges_of_unlike_sites_e": {"Sn1": -0.41, "Sn2": -0.38, "Sn3": -0.41, "Sn4": -0.3, "Sn5": -0.4, "Bi1": -0.5, "Bi2": -0.45, "Bi3": -0.43}, "mean_basin_volumes_Å3": {"Ba": 27.9, "Sn": 33.0, "Bi": 35.9}}, "structure": {"cell": {"a": 12.665, "b": 7.304, "c": 11.951, "beta": 110.19}, "sites": [["Ba", "2a", 0, 0, 0], ["Ba", "2a", 0.1514, 0, 0.4636], ["Ba", "2a", 0.4155, 0, 0.2541], ["Ba", "2a", 0.572, 0, 0.7229], ["Sn", "2a", 0.6924, 0, 0.4942], ["Sn", "2a", 0.8811, 0, 0.2402], ["Sn", "4b", 0.1757, 0.296, 0.2406], ["Sn", "4b", 0.3182, 0.2161, 0.7429], ["Sn", "4b", 0.3933, 0.2964, 0.491], ["Bi", "2a", 0.0924, 0, 0.7355], ["Bi", "2a", 0.4906, 0, 0.988], ["Bi", "4b", 0.2472, 0.2548, 0.992]], "relaxed_in": "r²SCAN+rVV10", "starting_structure": "a calculated one from the Materials Project"}, "ground_state": {"method": "r²SCAN+rVV10", "program": "our DFT code", "energy_above_hull_meV_per_atom": 33, "magnetic_order": "none"}, "run_times": {"this_property": ["Our DFT code, r²SCAN+rVV10 single point with Bader charges (16 atoms, 192 k-points): 58 s on 16 vCPUs (AMD EPYC)."]}}